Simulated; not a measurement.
{"film": "amorphous GeSe", "guest": "La", "charge": "+1", "method": "Plane-wave PAW DFT in our DFT code, at Γ, in fixed periodic cells with one added atom of the guest. Many starts were proposed by a learned potential, and r²SCAN found every structure here, with a cutoff of 330 eV, coarse grids and a held total spin. Energies are single points at those structures, with a free spin and the program's search for lower electronic states, in r²SCAN, r²SCAN+rVV10 and PBEsol at 570 eV, and in HSE06 and DD-PBE0 at 510 eV. (The cutoffs are smooth, and the program's warnings quote their upper ends, 10% higher.) Another method may prefer another site, spin or path than r²SCAN's. DD-PBE0 is PBE0 with 1/ε∞ of exact exchange, here 0.11. A full shell with a wide gap was tested for a magnetic state only in r²SCAN. There is no spin–orbit coupling, and no thermal or zero-point term. A cell's highest filled and lowest empty Kohn–Sham levels are given where they lie at the guest, shifted for its images, which can put them outside the gap.", "cells": "The film is modelled by 6 periodic cells, with no surface, which were chosen from 10 for a low energy and a wide gap. First a learned NEP potential quenched them from the melt at a median rate of about 0.5 K/ps under 0.3 GPa, and the learned PET-MAD-S 1.6 annealed those. r²SCAN, in an earlier build of our DFT code, then aged each by keeping whichever of over 100 local disturbances lowered it, and r²SCAN+rVV10 relaxed it to zero stress. This record uses 2 of them.", "check_against_measurements": "This film and charge haven't been checked. In the method's main check, which it missed, singly charged ions' barriers in SiO₂ and As₂Se₃ were about a quarter too low. Six looser comparisons were from 56% too low to 31% too high, and four disputed or doubtful measurements were missed by factors of 2 to 9.", "known_errors": "Cells' barriers scatter by a median 21% of their mean. A missed chain leaves a barrier too high, and a missed site too low. Searched twice as hard from another seed, 11 barriers under 2.8 eV moved by a mean of 7% (37% at worst). Higher ones are usually too high: 11 moved by a mean of 12% (39% at worst), mostly downwards. The RPA, at r²SCAN's structures, differed from 113 full shells' barriers by a mean of 4%, and VASP's r²SCAN from 14 barriers by 1%. In cells four times as large, 9 barriers at charge +1 moved by a mean of 1.4%, and 3 other saddles weren't found again. Real films have rarer and deeper traps, and other defects, than a few small cells do.", "film_alone": {"atoms_in_a_cell": {"Ge": 52, "Se": 52}, "density_g_per_cm3": 4.72, "r²SCAN_permittivity_at_Γ_as_a_median_of_three_cells": {"static": 15.19, "optical": 8.98}, "gap_at_Γ_eV": {"r²SCAN": 0.98, "r²SCAN+rVV10": 0.97, "PBEsol": 0.78, "HSE06": 1.33, "DD-PBE0": 1.3}}, "definitions": "A cell's barrier is the highest top on the lowest chain of hops found that takes the guest from its lowest site to a site at least 10 Å away, and counts from the lowest site. The search, in r²SCAN, pulled the guest from the low sites in many directions, ran elastic bands between some of them, converged the saddles that mattered, and relaxed to both sides of each. The other methods were run only at the first site and r²SCAN's one or two highest tops, so they can miss their own highest. It's that atom's own barrier, with no field and no other defect. The charge is the whole cell's, and the barrier has no correction for its images. The film's strain energy is that of its atoms as they stand, with the guest taken away, over the untouched film. Its lasting change compares the last site with the first, each emptied and relaxed. Two of the film's atoms count as bonded up to 0.33 Å over their covalent radii's sum, unless both are Si, Ge, B or P and they share two or more N, O or C neighbours. A bond is listed as broken or made only if their distance also changes by over 0.5 Å, and a metal's contacts with metals, Si or Ge aren't listed.", "this_charge's_mean_energy_over_the_stablest_at_mid-gap_eV": {"r²SCAN": 0.0, "HSE06": 0.0}, "mean_barrier_eV": {"r²SCAN": 1.42, "r²SCAN+rVV10": 1.43, "PBEsol": 1.46, "HSE06": 1.46, "DD-PBE0": 1.41}, "methods_spread_percent_of_r²SCAN's": 4, "methods_agree_on_the_cells'_order": true, "rates": {"about": "log₁₀ of the rate a second of such a move, from each method's mean barrier, with an assumed prefactor of 10¹³ a second, no field, and the film and the charge unchanged. An error of 0.2 eV is 1.5 powers of ten at 400 °C.", "100 °C": {"r²SCAN": -6.2, "r²SCAN+rVV10": -6.3, "PBEsol": -6.7, "HSE06": -6.7, "DD-PBE0": -6.0, "r²SCAN's_slowest_and_fastest_cells": [-10.6, -1.9]}, "400 °C": {"r²SCAN": 2.4, "r²SCAN+rVV10": 2.3, "PBEsol": 2.1, "HSE06": 2.1, "DD-PBE0": 2.4, "r²SCAN's_slowest_and_fastest_cells": [-0.1, 4.8]}}, "by_cell": {"cell 1": {"search": "196 pulls and 13 bands met 106 sites and 19 converged saddles, in 10,625 force calls, of which the last 3,911 gained little or nothing.", "barrier_eV": {"r²SCAN": 1.1, "r²SCAN+rVV10": 1.09, "PBEsol": 1.19, "HSE06": 1.18, "DD-PBE0": 1.1}, "r²SCAN": {"lowest_site": {"film's_bonds_changed": {"broken": {"Ge–Se": 2, "Ge–Ge": 1}, "made": {"Ge–Se": 4}}, "neighbours_Å": "Se 3.01, Se 3.04, Se 3.04, Se 3.06, Se 3.08, Se 3.10, Ge 3.11, Ge 3.40, Ge 3.55", "guest's_Bader_charge_e": 1.79, "cell's_moment_μB": 0, "film's_strain_energy_eV": 1.44, "atoms_within_3.6_Å_of_the_guest_xyz": "Se -1.34 0.82 2.57; Se 2.53 1.43 0.89; Se 0.17 -2.67 1.44; Se -2.38 1.74 -0.83; Se 0.86 2.06 -2.12; Se -0.14 -1.60 -2.65; Ge -1.10 2.70 1.09; Ge 3.27 -0.23 -0.87; Ge 1.18 3.35 -0.04"}, "highest_top": {"distance_from_the_lowest_site_Å": 9.4, "film's_bonds_changed_since_then": {"broken": {"Ge–Se": 5}, "made": {"Ge–Se": 1}}, "neighbours_Å": "Se 2.83, Se 2.97, Se 2.98, Se 3.15, Se 3.21, Se 3.33, Se 3.43", "guest's_Bader_charge_e": 1.83, "cell's_moment_μB": 0, "film's_strain_energy_eV": 3.44, "atoms_within_3.6_Å_of_the_guest_xyz": "Se 0.52 1.75 -2.16; Se -1.15 -0.96 2.57; Se 1.44 -2.11 -1.54; Se 0.53 2.51 1.84; Se 3.15 0.43 0.45; Se -3.25 0.74 0.19; Se -1.79 -1.49 -2.52; Ge 1.09 -0.43 -3.35"}, "hops": [{"top_eV": 0.74, "neighbours_at_the_top_Å": "Se 2.90, Se 2.92, Se 3.04, Se 3.08, Se 3.27, Se 3.83", "next_site_eV": 0.58, "neighbours_there_Å": "Se 2.91, Se 2.96, Se 2.99, Se 3.06, Se 3.20", "guest_moves_Å": 2.3, "film's_largest_move_Å": 0.7}, {"top_eV": 0.93, "neighbours_at_the_top_Å": "Se 2.89, Se 2.89, Se 2.91, Se 2.93", "next_site_eV": 0.33, "neighbours_there_Å": "Se 2.94, Se 3.05, Se 3.06, Se 3.06, Se 3.15, Se 3.20, Ge 3.63", "guest_moves_Å": 2.9, "film's_largest_move_Å": 1.9}, {"top_eV": 0.95, "neighbours_at_the_top_Å": "Se 3.05, Se 3.05, Se 3.08, Ge 3.16, Se 3.22, Se 3.34, Se 3.58, Se 3.82", "next_site_eV": 0.65, "neighbours_there_Å": "Se 3.02, Se 3.10, Se 3.19, Ge 3.19, Se 3.20, Se 3.40, Se 3.43, Se 3.56, Se 3.72", "guest_moves_Å": 3.5, "film's_largest_move_Å": 1.1, "lesser_sites_passed": 3}, {"top_eV": 0.81, "neighbours_at_the_top_Å": "Se 3.02, Se 3.03, Se 3.04, Se 3.12, Se 3.29, Se 3.29, Se 3.84", "next_site_eV": 0.62, "neighbours_there_Å": "Se 2.98, Se 3.05, Se 3.05, Se 3.08, Se 3.09, Se 3.25, Se 3.30, Ge 3.48", "guest_moves_Å": 1.9, "film's_largest_move_Å": 1.1}, {"top_eV": 0.81, "neighbours_at_the_top_Å": "Se 2.99, Se 3.02, Se 3.08, Se 3.15, Se 3.35, Se 3.39, Ge 3.68, Se 3.78, Se 3.83", "next_site_eV": 0.58, "neighbours_there_Å": "Se 2.99, Se 3.01, Se 3.03, Se 3.04, Se 3.08, Se 3.26, Se 3.35, Ge 3.47", "guest_moves_Å": 0.1, "film's_largest_move_Å": 1.2, "lesser_sites_passed": 2}, {"top_eV": 1.1, "neighbours_at_the_top_Å": "Se 2.83, Se 2.97, Se 2.98, Se 3.15, Se 3.21, Se 3.33, Se 3.43", "next_site_eV": 0.67, "neighbours_there_Å": "Se 2.86, Se 3.07, Se 3.12, Se 3.13, Se 3.17, Se 3.17, Se 3.48, Ge 3.56", "guest_moves_Å": 3.3, "film's_largest_move_Å": 1.6, "lesser_sites_passed": 2}], "film's_bonds_changed_at_the_end": {"broken": {"Ge–Se": 4}, "made": {"Ge–Se": 1}}, "lasting_change_in_the_film_eV": 0.0}}, "cell 2": {"search": "7 paths that a learned potential proposed, 631 pulls (298 of them drawing together atoms of the film that had lost a bond) and 12 bands met 370 sites and 68 converged saddles, in 36,718 force calls, of which the last 7,585 gained little or nothing.", "barrier_eV": {"r²SCAN": 1.74, "r²SCAN+rVV10": 1.76, "PBEsol": 1.72, "HSE06": 1.75, "DD-PBE0": 1.73}, "r²SCAN": {"lowest_site": {"film's_bonds_changed": {"broken": {"Ge–Ge": 2, "Ge–Se": 6}, "made": {"Ge–Se": 5}}, "neighbours_Å": "Se 2.97, Se 3.02, Se 3.03, Ge 3.06, Se 3.18, Se 3.24, Se 3.25, Se 3.36, Se 3.60", "guest's_Bader_charge_e": 1.82, "cell's_moment_μB": 0, "film's_strain_energy_eV": 2.43, "atoms_within_3.6_Å_of_the_guest_xyz": "Se -2.85 0.31 0.76; Se -0.37 -2.63 -1.44; Se 1.84 0.12 -2.40; Ge -0.82 2.25 1.91; Se 2.53 1.61 1.04; Se -0.45 3.19 -0.30; Se -0.33 -1.23 2.99; Se -1.50 0.32 -3.00; Se 2.51 -2.20 1.35"}, "highest_top": {"distance_from_the_lowest_site_Å": 6.1, "film's_bonds_changed_since_then": {"broken": {"Ge–Se": 7, "Ge–Ge": 1}, "made": {"Ge–Se": 7, "Ge–Ge": 2}}, "neighbours_Å": "Se 2.89, Se 2.91, Se 2.94, Se 3.01, Se 3.12, Ge 3.45, Se 3.55, Ge 3.67", "guest's_Bader_charge_e": 1.83, "cell's_moment_μB": 0, "film's_strain_energy_eV": 3.37, "atoms_within_3.6_Å_of_the_guest_xyz": "Se -2.48 -1.47 -0.23; Se -0.87 2.64 0.86; Se 2.40 -1.32 -1.09; Se 0.45 2.05 -2.15; Se 0.04 -1.63 2.66; Ge 2.49 0.90 -2.22; Se -0.98 -0.64 -3.35"}, "hops": [{"top_eV": 1.08, "neighbours_at_the_top_Å": "Se 2.94, Se 3.00, Se 3.00, Se 3.09, Se 3.21, Se 3.40, Ge 3.45, Se 3.50, Se 3.50", "next_site_eV": 0.74, "neighbours_there_Å": "Se 2.94, Se 2.96, Se 2.96, Se 3.08, Se 3.27, Se 3.30, Se 3.54, Se 3.73", "guest_moves_Å": 0.2, "film's_largest_move_Å": 3.1, "lesser_sites_passed": 3}, {"top_eV": 1.13, "neighbours_at_the_top_Å": "Se 2.91, Se 2.91, Se 2.95, Se 3.05, Se 3.11, Se 3.28", "next_site_eV": 0.16, "neighbours_there_Å": "Se 3.01, Se 3.02, Se 3.02, Se 3.04, Se 3.06, Se 3.19, Se 3.21", "guest_moves_Å": 3.9, "film's_largest_move_Å": 1.5, "lesser_sites_passed": 6}, {"top_eV": 1.74, "neighbours_at_the_top_Å": "Se 2.89, Se 2.91, Se 2.94, Se 3.01, Se 3.12, Ge 3.45, Se 3.55, Ge 3.67", "next_site_eV": 0.78, "neighbours_there_Å": "Se 2.92, Se 3.03, Se 3.03, Se 3.06, Ge 3.23, Ge 3.25, Se 3.27, Se 3.48", "guest_moves_Å": 5.3, "film's_largest_move_Å": 1.2, "lesser_sites_passed": 1}, {"top_eV": 1.57, "top_is": "the highest point of a pull or a band, as no saddle converged", "neighbours_at_the_top_Å": "Se 2.90, Se 2.90, Se 3.01, Se 3.09, Se 3.21, Ge 3.21, Ge 3.36, Se 3.43", "next_site_eV": 1.03, "neighbours_there_Å": "Se 2.93, Se 3.00, Se 3.09, Ge 3.09, Se 3.09, Se 3.16, Ge 3.26, Se 3.30", "guest_moves_Å": 0.5, "film's_largest_move_Å": 1.2, "lesser_sites_passed": 1}, {"top_eV": 1.6, "neighbours_at_the_top_Å": "Ge 2.98, Se 2.99, Se 3.02, Se 3.02, Se 3.18, Ge 3.25, Se 3.26", "next_site_eV": 1.28, "neighbours_there_Å": "Se 2.96, Se 3.06, Se 3.08, Se 3.14, Se 3.19, Ge 3.23, Ge 3.31, Ge 3.39, Ge 3.44", "guest_moves_Å": 2.8, "film's_largest_move_Å": 1.4, "lesser_sites_passed": 1}, {"top_eV": 1.48, "neighbours_at_the_top_Å": "Se 2.90, Se 3.02, Se 3.04, Se 3.06, Se 3.11, Ge 3.28, Ge 3.39, Ge 3.51", "next_site_eV": 1.03, "neighbours_there_Å": "Se 2.85, Se 2.86, Se 3.07, Se 3.11, Ge 3.12, Se 3.35, Se 3.38", "guest_moves_Å": 0.8, "film's_largest_move_Å": 1.5, "lesser_sites_passed": 1}], "film's_bonds_changed_at_the_end": {"broken": {"Ge–Se": 8, "Ge–Ge": 2}, "made": {"Ge–Se": 8, "Ge–Ge": 2}}, "lasting_change_in_the_film_eV": 1.27}}}, "doubts": ["Some of these results are doubtful; see the notes after them."], "notes_on_the_results": {"doubts": ["In cell 2 the guest leaves the film damaged, so a lower way probably exists, which may be a collective one."]}, "run_times": ["further relaxations at one charge, in r²SCAN at the searches' cutoff, in our DFT code, 2 runs (105 atoms): 148 to 158 s each on one H100.", "a stretch of the search for hops, in r²SCAN at the searches' cutoff, in our DFT code, 4 runs (105 atoms): 418 to 2,335 s each on one H100.", "bands that could complete a lower chain, in r²SCAN at the searches' cutoff, in our DFT code, 2 runs (105 atoms): 41 to 48 s each on one H100.", "single points in r²SCAN, with the search for lower states, in our DFT code, 8 runs (104 to 105 atoms): 321 to 4,311 s each on 8 vCPUs (AMD EPYC 9755).", "single points in r²SCAN, then r²SCAN+rVV10, then PBEsol, with the search for lower states, in our DFT code, 6 runs (105 atoms): 396 to 496 s each on 8 vCPUs (AMD EPYC 9755).", "single points in HSE06, then DD-PBE0, with the search for lower states, in our DFT code, 6 runs (105 atoms): 46 to 56 s each on one H100.", "relaxations of the film with the guest taken out, in r²SCAN at the searches' cutoff, in our DFT code, 2 runs (104 atoms): 864 to 1,052 s each on 4 vCPUs (AMD EPYC 9755).", "searches for saddles and their ends with a learned potential, and not DFT, 2 runs (105 atoms): 641 to 718 s each on one shared H100.", "saddles from proposed paths, in r²SCAN at the searches' cutoff, in our DFT code (105 atoms): 260 s on one H100."]}